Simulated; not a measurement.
{"formula": "BaCoF5", "space_group": "P2_12_12_1", "property": "surface energy and band edges", "of": {"face": "(1 0 0)", "termination": "F, with F at 0.61 Å, F at 0.73 Å and F at 1.34 Å beneath it as cut"}, "method": {"name": "r²SCAN+U (U = 2.3 eV on Co) on a slab", "program": "dft"}, "notes": ["The cut isn't flat, but goes round some atoms.", "The cut breaks 17.8 Ba–F (2.64 to 3.17 Å) and 2.5 Co–F (1.98 Å) bonds per nm², for the two new faces together.", "The slab is bare and stoichiometric. A learned potential (PET-OMat) chose its cut and starting positions, from which r²SCAN+U relaxed it.", "The remaining notes are on the crystal's structure and ground state.", "In our tests on five chlorides and bromides, the gap in r²SCAN with a U was up to 1.5 eV too narrow. We have tested no fluoride, whose gap may be several eV too narrow.", "r²SCAN+U can choose the wrong magnetic order, or give one to a crystal that really has none."], "caution": "Some of these results are doubtful; see the notes after them.", "values": {"surface_energy_J_per_m2": null, "ionisation_energy_eV": null, "electron_affinity_eV": null}, "structure": {"cell": {"a": 4.99, "b": 5.618, "c": 14.033}, "sites": [["Ba", "4a", 0.2191, 0.1483, 0.1605], ["Co", "4a", 0.1854, 0.1373, 0.4156], ["F", "4a", 0.011, 0.8705, 0.0047], ["F", "4a", 0.0348, 0.8942, 0.4847], ["F", "4a", 0.1108, 0.6406, 0.1741], ["F", "4a", 0.1574, 0.0886, 0.8289], ["F", "4a", 0.1816, 0.6118, 0.8437]], "relaxed_in": "r²SCAN+U (U = 2.3 eV on Co)", "starting_structure": "a guess, made by putting other elements into another crystal's structure, and relaxing or resizing it with learned potentials", "slab": {"atoms": 84, "thickness_A": 15.0, "surface_cell": {"a": 5.62, "b": 14.03, "gamma": 90.0}}}, "ground_state": {"method": "r²SCAN+U", "program": "dft", "energy_above_hull_meV_per_atom": 0, "magnetic_order": "antiferromagnetic"}, "notes_on_the_results": {"notes": ["More than 3.5 Å below the face, neighbouring atoms move 0.5 Å against each other as the slab relaxes, so it may no longer be a piece of this crystal. So its figures are unreliable, and none is given as a value.", "In the slab, the orbitals that have a U started from the crystal's own filling. The free atoms were slightly shaken. Some or all of the outer Co ions ended in another filling than the crystal's. The outer ions' other fillings weren't searched, and one may lie lower.", "The remaining notes are on the crystal's structure and ground state.", "Learned potentials relaxed some other structures of this formula and put them higher, and DFT didn't calculate them, so one may still be lower."], "on_the_method": {"known_error": "None applies, since it gives no value."}}, "run_times": {"this_property": ["The learned potential PET-OMat, first guess at the structure, which DFT may not use (28 atoms): 9 s on 4 vCPUs (AMD EPYC).", "The learned potential PET-OMat, screening and relaxations of candidate slabs, 4 runs: from 52 s (at most 96 atoms, 1 face) to 7.3 min (at most 200 atoms, 5 faces) on 16 vCPUs, summing to 17 min.", "r²SCAN+U relaxation in a fixed cell, 10 runs (spin-polarised): from 47 s (28 atoms, 12 k-points, cell with vacuum, 7 steps) to 12 min (84 atoms, 6 k-points, cell with vacuum, 12 steps) on 16 vCPUs, summing to 45 min.", "r²SCAN+U single point, 13 runs (spin-polarised): from 25 s (28 atoms, 42 k-points) to 5.0 min (140 atoms, 8 k-points, cell with vacuum) on 16 vCPUs, summing to 20 min.", "r²SCAN+U single point with band energies, 3 runs (spin-polarised, cell with vacuum): from 2.2 min (56 atoms, 20 k-points, bands at 38 k-points) to 12 min (140 atoms, 8 k-points, bands at 22 k-points) on 16 vCPUs (AMD EPYC), summing to 23 min.", "r²SCAN+U single point with band energies (28 atoms, 18 k-points, bands at 1 k-point, spin-polarised): 54 s on 4 vCPUs (Intel Xeon).", "HSE06 single point with band energies (28 atoms, 18 k-points, bands at 2 k-points, spin-polarised): 2.5 min on 16 vCPUs (Intel Xeon).", "HSE06 single point (28 atoms, 9 k-points, spin-polarised, cell with vacuum): 86 min on 16 vCPUs (Intel Xeon).", "HSE06 single point (84 atoms, 2 k-points, spin-polarised, cell with vacuum): 2.1 h on 32 vCPUs (Intel Xeon).", "HSE06 single point, with its SCF unconverged, 3 runs (84 atoms, spin-polarised, cell with vacuum): from 23 min (2 k-points) to 57 min (3 k-points) on 32 vCPUs (Intel Xeon), summing to 1.8 h.", "Together these used 176 vCPU-hours.", "These runs were for 4 cuts of its faces together."]}}